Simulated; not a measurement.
{"step": "PH3* → PH2* + H*", "face": "CoSi₂(110)", "about": "Part of a network of reactions for the thermal atomic layer deposition of CoSi2 on itself. The slab was cut from the crystal at rev-vdW-DF2's lattice (a = 5.349 Å), and is 7.6 Å thick, with its lowest 60% of atoms held and Co and Si outermost. In rev-vdW-DF2 its surface energy is 16% above that of the lowest face that was tried, (111), at chemical potentials midway between those of the film's equilibria with its two neighbouring solids. In rev-vdW-DF2's tests of this slab with Cl, CO and an adatom, a finer k-mesh than the energies' moved an energy of adsorption by up to 0.03 eV (1.8%), a wider cell (where the site was the same) by 0.02 eV (1.3%), and more held layers by 0.03 eV (1.8%), where the percentages are of those energies' mean size.", "method": "Plane-wave PAW DFT in our DFT code. rev-vdW-DF2 made the structures and vibrations, from starts that learned potentials proposed, and r²SCAN+rVV10, optB88-vdW and RPBE are single points on those structures. optB88-vdW is close kin to rev-vdW-DF2, so their agreement shows little, and RPBE has no dispersion, so it binds large fragments too weakly. A star marks what is adsorbed. Each fragment is alone in its cell on a clean face, where a film that grows is crowded and rough. Energies are electronic, with no zero-point energy unless they say so. The slab is Co30Si60, with its lowest 54 atoms held, in a cell of 1.21 nm² by 22.5 Å, with a dipole correction. Its k-mesh is 2×2 shifted for structures and 3×3 shifted for energies, which are extrapolated from a Gaussian smearing of 0.2 eV. Each energy had a search for lower electronic states. rev-vdW-DF2's also tested for a magnet, and the other methods have spin only where it found one. Wavenumbers are with the slab held still, so by the reduced mass the stretch of a bond to one of its atoms is too low, by up to about half where that atom is much the lighter. Reactants and products are each at their lowest found, and apart, from runs that aren't among those timed here. Free molecules and solids were relaxed in rev-vdW-DF2 too, in cells and meshes of their own, and each method has one cutoff for them and the slab. Atoms count as bonded within 1.22 times the sum of their covalent radii plus 0.1 Å, and hollows of different stacking aren't told apart.", "search": "The learned potential PET-MAD began 18 scans and 40 guesses with the bonds half made, and refined the lowest, which it also tried at 24 other places. Another learned potential climbed from 32 copies of the lowest tops. DFT tried 4 of the lowest paths, and a lower one may exist. Moves between sites and conformers are taken to be faster than the step. One calculator jumped between all these structures, which is the likely cause of any warning on its trajectory's energy.", "known_errors": ["Against 15 barriers of small molecules on Ru, Rh, Ir and NiAl, derived from measurements (three are those of functionals that match molecular beams, one of them RPBE), the mean absolute error was 0.41 eV (46% of the mean size) in rev-vdW-DF2, 0.50 (55%) in r²SCAN+rVV10, 0.35 (39%) in optB88-vdW and 0.16 (18%) in RPBE. On average rev-vdW-DF2 put the 7 from the gas 0.56 eV (77%) too low, the 5 splittings on the surface 0.29 eV (31%) too low and the 3 recombinations 0.28 eV (22%) too high. In rev-vdW-DF2, 29 differences between them of over 0.2 eV (0.87 on average) were 58% off, and 86% had the right sign. So rev-vdW-DF2 missed our pass mark (0.2 eV and 25%, with differences under 50% off and 85% right in sign). RPBE met it. Trends between faces are barely tested. No measured case had a halogen, a precursor or a large ligand, or was on Mo or a silicide.", "A random 162 steps were searched again on PET-MAD alone, about three times as hard and from another seed. In rev-vdW-DF2 its top was over 0.1 eV lower (about 14% of a typical barrier) in 24, and that much higher in 11. Only 10 of the lower ones were converged saddles that lead to the products, and those were at most 0.5 eV lower.", "As a test of the program alone, VASP made r²SCAN+rVV10 single points on the same structures for 1099 steps of smaller fragments without spin. Its barriers differed from our DFT code's by a mean 0.004 eV (0.6% of their mean size), and by at most 0.03."], "outcome": "The top is a saddle that was converged on DFT's forces, with a negative curvature along its mode. DFT relaxations from its two sides gave the structures before and after it. Those could stop at 0.05 eV/Å, so either may be a shelf and no true minimum.", "top_above_the_reactants_eV": {"rev-vdW-DF2": 0.79, "r²SCAN+rVV10": 0.74, "optB88-vdW": 0.85, "RPBE": 0.84, "range": "0.11 eV, 14% of their mean size (0.11 eV without RPBE)"}, "top_above_the_free_molecule_eV": {"rev-vdW-DF2": -0.59, "r²SCAN+rVV10": -0.79, "optB88-vdW": -0.53, "RPBE": -0.07, "range": "0.72 eV, 145% of their mean size (0.26 eV without RPBE)", "signs": "agree"}, "reaction_energy_eV": {"rev-vdW-DF2": -0.06, "r²SCAN+rVV10": -0.25, "optB88-vdW": 0.0, "RPBE": 0.04, "range": "0.29 eV, of values near zero (0.25 eV without RPBE)", "signs": "differ, but only by RPBE's"}, "rates": {"about": "By transition-state theory, at kT/h over the highest in free energy of the top and the two sides, with no tunnelling, diffusion or count of equivalent paths. Where two fragments meet, a constant is per site, and is to be multiplied by both coverages. The adsorbate's atoms vibrate harmonically on a rigid slab, with imaginary modes and those under 50 cm⁻¹ raised to that, which understates the entropy of what is loosely bound.", "°C": [200, 300, 400], "forward": {"rev-vdW-DF2_zero_point_change_to_the_top_eV": -0.05, "rev-vdW-DF2_prefactor_over_the_top_at_300_°C_per_s": "1.7e+12", "log10_rate_constant_per_s": {"rev-vdW-DF2": [4.4, 5.8, 6.8], "r²SCAN+rVV10": [4.9, 6.2, 7.1], "optB88-vdW": [3.8, 5.3, 6.3], "RPBE": [3.8, 5.3, 6.4], "range": [1.1, 0.9, 0.8], "range_without_RPBE": [1.1, 0.9, 0.8]}}, "backward": {"rev-vdW-DF2_zero_point_change_to_the_top_eV": 0.01, "rev-vdW-DF2_prefactor_over_the_top_at_300_°C_per_s": "1.3e+13", "log10_rate_constant_per_s": {"rev-vdW-DF2": [4.0, 5.6, 6.8], "r²SCAN+rVV10": [2.5, 4.4, 5.7], "optB88-vdW": [4.0, 5.6, 6.8], "RPBE": [4.5, 6.0, 7.1], "range": [2.0, 1.6, 1.4], "range_without_RPBE": [1.5, 1.2, 1.1]}}, "from_the_gas": {"about": "Of an ideal gas that is trapped at every collision, and then either leaves or takes this step, on 15 sites a nm².", "collisions_per_site_and_s_at_10_Pa": [14000.0, 13000.0, 12000.0], "log10_chance_per_collision": {"rev-vdW-DF2": [0.0, 0.0, -0.1], "r²SCAN+rVV10": [0.0, 0.0, 0.0], "optB88-vdW": [0.0, -0.1, -0.2], "RPBE": [-3.3, -3.2, -3.2], "range": [3.3, 3.2, 3.2], "range_without_RPBE": [0.0, 0.1, 0.2]}}}, "in_rev-vdW-DF2": {"apart": {"PH3*": "P to 1 Co", "H*": "H to 1 Co and 1 Si", "PH2*": "P to 1 Co and 1 Si"}, "along_the_path": {"before": {"eV_against_the_top_on_the_structures_mesh": -0.77, "parting_P1–H3_Å": 1.43, "bonded": "P to 1 Co"}, "top": {"eV_against_the_top_on_the_structures_mesh": 0.0, "parting_P1–H3_Å": 1.46, "bonded": "P to 1 Co and 1 Si"}, "after": {"eV_against_the_top_on_the_structures_mesh": -0.79, "parting_P1–H3_Å": 2.88, "bonded": "P to 1 Co and 1 Si; H to 1 Co and 1 Si"}}, "at_the_top": {"bonds_to_the_slab_Å": {"P1–Co(s)": [2.24], "P1–Si(s)": [2.41]}, "own_bonds_Å": {"P1–H2": 1.42, "P1–H3": 1.46, "P1–H4": 1.42}, "bader_charge_e": -0.01, "bader_charges_e": {"P1": 1.2, "H2": -0.43, "H3": -0.35, "H4": -0.43}, "work_function_eV": {"clean": 5.09, "with_it": 4.55}, "d_band_centre_of_the_bonded_atoms_when_clean_eV": -1.17, "largest_move_of_a_slab_atom_Å": 0.17, "wavenumbers_cm-1": "514i 93 156 258 373 497 815 948 1012 2054 2305 2346", "structure_Å": "P1 0.00 0.00 1.95; H2 0.03 1.04 2.92; H3 1.29 -0.61 2.28; H4 -0.92 -0.94 2.49; Co(s) 1.27 -0.29 0.13; Si(s) -0.68 1.23 -0.01"}}, "notes": ["No barrier was sought between the gas and its adsorbed state."], "run_times": ["a search for a fragment's poses with the learned potential PET-MAD (94 atoms): 339 s on 16 vCPUs (Intel Xeon).", "a search for a step's saddles with the learned potential PET-MAD (94 atoms): 1,932 s on 16 vCPUs (Intel Xeon).", "rev-vdW-DF2 search for a saddle and its ends in our DFT code, with the learned potential PET-MAD choosing the steps, 2 runs (94 atoms): 494 to 1,974 s each on 16 vCPUs (AMD EPYC, Intel Xeon).", "rev-vdW-DF2 relaxation of a slab in our DFT code (90 atoms): 25 s on 16 vCPUs (AMD EPYC).", "rev-vdW-DF2 single point on a slab in our DFT code, with a search for lower electronic states, 3 runs (90 to 94 atoms): 28 to 263 s each on 16 vCPUs (AMD EPYC).", "r²SCAN+rVV10 single point on a slab in our DFT code, with a search for lower electronic states, 2 runs (90 to 94 atoms): 159 to 234 s each on 16 vCPUs (Intel Xeon).", "optB88-vdW single point on a slab in our DFT code, with a search for lower electronic states, 2 runs (90 to 94 atoms): 46 to 90 s each on 16 vCPUs (Intel Xeon).", "RPBE single point on a slab in our DFT code, with a search for lower electronic states, 2 runs (90 to 94 atoms): 33 to 50 s each on 16 vCPUs (AMD EPYC, Intel Xeon).", "searches for saddles and their ends with a learned potential, and not DFT (94 atoms): 15 s on one shared H100.", "rev-vdW-DF2 force constants of an adsorbate by finite differences in our DFT code (94 atoms): 370 s on 16 vCPUs (Intel Xeon)."]}